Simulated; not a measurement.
{"subject": "a clean grain boundary", "material": "MgO (rock salt)", "boundary": "Σ99 (557)[1-10] symmetric tilt boundary", "method": "Plane-wave PAW DFT in our DFT code, at 0 K, without vibrations or spin–orbit coupling. The cell is a periodic bicrystal of 138 atoms, with two equivalent boundaries about 15 Å apart. r²SCAN relaxed its atoms (to 0.01 eV/Å, from a shaken start in place of the program's test for saddles) and its third vector, with the other two held at r²SCAN's bulk lattice. The boundary's energy is the bicrystal's excess over the perfect crystal, on the same k-points in the plane. The work of separation is the energy to part one boundary into two faces in 2 times its repeat, so it has no plastic work and no larger reconstruction. The faces are as the cut leaves them, and may keep part of the boundary. They may also be rough, or rebuild within that repeat as they relax. r²SCAN relaxed the faces on a coarser mesh, and their energy is on one as fine as the bicrystal's. Wherever its k-points in the plane aren't the bicrystal's, the work counts from a further single point of the bicrystal on them. The values in HSE06 and PBEsol are single points on r²SCAN's structures, scaled evenly to each method's own bulk volume. The bicrystal's mesh has 11 k-points (7 in HSE06), a Gaussian smearing of 0.01 eV is extrapolated to none, and the smooth cutoff's middle is 540 eV in r²SCAN, 510 eV in HSE06 and 510 eV in PBEsol. The search for lower electronic states was on for these energies.", "search": "Potentials only proposed the structures. 847 trials, many with annealing, varied the grains' slide and the boundary's number of atoms, in one coincidence cell alone, at the crystal's own composition. Most ran on the learned potential NEP89, and the learned potential PET-MAD ranked the best. The first two searches, which were independent, ended on the same energy. r²SCAN relaxed 3 candidates, and this is the lowest that ended soundly, or the simplest within 0.003 J/m² plus 0.7% of it. The cut is the weaker in r²SCAN of the two weakest that the potential found in 514 trials, in the boundary's own repeat and a larger one. It tried flat and wavy cuts, and others from annealing which side each atom goes to, on a fitted count of broken bonds.", "lab_check": "Too few measurements could be compared to pass or fail our energies of oxides' boundaries. The mean error of r²SCAN was 0.83 J/m² for 2 loosely measured polycrystals, MgO and Al₂O₃ (45% of their size). Two or three ordered boundaries stood for each.", "our_tests": "These are of samples from all our crystals. Of 62 boundaries searched again, about three times as long and from other seeds, 4 fell by 3 to 5% in energy and no other by over 1%. In 30, grains 1.7 times as thick changed the energy by 1.3% on average (at most 6.5%), and the excess volume by 0.03 Å (10% of its mean). Relaxing 13 again, with no symmetry and the program's own tolerances and test for saddles, left 12 within 0.5%, while one grain of the other transformed. On six, VASP's r²SCAN was within 3% of our DFT code's in the work of separation, and in the energy within 4%, or 0.003 J/m² for a twin of 0.02.", "doubts": ["Its work of separation is an upper bound, as a larger repeat or a further search may find a weaker cut."], "geometry": {"relation": "The upper grain is the lower one turned by 180° about the boundary's normal.", "disorientation_deg": 62.6, "lower_grain's_directions": {"x": "[1-10]", "y": "[7 7 -10]"}, "r²SCAN_lattice_constants_A": [4.204, 4.204, 4.204], "in_series": ["symmetric tilt about [1-10], at 90.6° (the tilt angle, which is 0° on (001))"]}, "boundary_energy_J_m2": {"r²SCAN": 2.384, "HSE06": 2.334, "PBEsol": 2.23}, "work_of_separation_J_m2": {"r²SCAN": 2.72, "HSE06": 2.46, "PBEsol": 2.57}, "agreement": "The methods agree on the sign of the boundary's energy, and span 6% of r²SCAN's value. The methods agree on the sign of the work of separation, and span 10% of r²SCAN's value.", "r²SCAN_plain_faces": {"about": "r²SCAN relaxed the perfect crystal's slab, 14 Å thick or more and in its smallest repeat, at the flat cut on this plane that the potential found weakest. Where the grains' planes differ, it's the mean of their two slabs. Those faces may be polar, and then lie far above the reconstructed ones that a real crystal would have. The work to those faces is the work of that cleaving less the boundary's energy.", "work_of_cleaving_the_perfect_crystal_J_m2": 8.19, "work_of_separation_to_those_faces_J_m2": 5.8}, "r²SCAN_form": {"about": "A bond joins unlike atoms within 2.63 Å, so any between like atoms go uncounted. An atom is disturbed if its nearest shells, of twelve or more atoms, lie, as a root mean square, over a tenth of the shortest bond from their places in either grain. A hole's radius is the distance from its middle to the nearest nucleus. Counts are for one boundary.", "excess_volume_A3_per_A2": 0.44, "repeat_in_coincidence_cells": 1, "repeat's_area_A2": 44.0, "the_boundary's_plane_is": "no mirror or glide plane", "disturbed_atoms_per_nm2": 54.6, "net_bonds_missing_per_nm2": 15.9, "bonds_cut_in_separation_per_nm2": 31.8, "shortest_distances_A": {"bicrystal": {"Mg–Mg": 2.55, "Mg–O": 1.95, "O–O": 2.6}, "bulk": {"Mg–Mg": 2.97, "Mg–O": 2.1, "O–O": 2.97}}, "roomiest_hole's_radius_A": {"bicrystal": 2.04, "bulk": 1.82}}, "r²SCAN_sites": {"about": "The 12 most disturbed of the boundary's unlike sites, and then the bulk's.", "columns": ["element", "height_over_the_boundary_A", "in_each_repeat", "bonds", "shortest_bond_A", "mean_bond_A", "voronoi_volume_A3", "bader_charge_e"], "rows": [["O", -0.52, 1, 5, 2.02, 2.03, 9.8, -1.73], ["Mg", -0.66, 1, 5, 2.01, 2.03, 10.0, 1.73], ["O", 0.75, 1, 5, 2.01, 2.04, 10.1, -1.73], ["Mg", 0.85, 1, 5, 1.97, 2.0, 9.6, 1.72], ["O", -0.72, 1, 5, 2.1, 2.15, 12.0, -1.73], ["O", -0.59, 1, 5, 2.04, 2.08, 10.0, -1.73], ["Mg", -0.63, 1, 5, 2.11, 2.15, 11.7, 1.74], ["O", 0.87, 1, 5, 2.11, 2.13, 11.5, -1.73], ["Mg", 0.75, 1, 5, 2.1, 2.18, 11.8, 1.74], ["Mg", -1.61, 1, 5, 1.95, 2.02, 10.0, 1.72], ["Mg", 0.8, 1, 5, 2.04, 2.07, 9.8, 1.74], ["O", -1.71, 1, 5, 1.97, 2.0, 9.8, -1.72], ["Mg", "bulk", null, 6, 2.1, 2.1, 9.3, 1.74], ["O", "bulk", null, 6, 2.1, 2.1, 9.3, -1.74]]}, "band_edges_eV": {"about": "The bicrystal's levels are of its sampled k-points alone, which can miss their extremes by tenths of an eV, and a level within about 0.05 eV of an edge can't be told from it. The grains' edges are the perfect crystal's, aligned by the potentials at the atoms in their middles, and where the grains differ, the edge nearer to midgap is taken, and their offset alone narrows the cell's gap. A level beyond its edge, or a gap wider than the crystal's, comes from that sampling or the thin grains, and means only that no level was found in the gap there.", "r²SCAN": {"gap": 4.17, "the_perfect_crystal's_gap": 5.69, "highest_filled_level_over_the_valence_edge": 0.41, "lowest_empty_level_over_the_conduction_edge": -0.92, "upper_grain's_edges_over_the_lower's": -0.19}, "HSE06": {"gap": 5.09, "the_perfect_crystal's_gap": 6.55, "highest_filled_level_over_the_valence_edge": 0.37, "lowest_empty_level_over_the_conduction_edge": -0.9, "upper_grain's_edges_over_the_lower's": -0.19}, "PBEsol": {"gap": 3.34, "the_perfect_crystal's_gap": 4.62, "highest_filled_level_over_the_valence_edge": 0.38, "lowest_empty_level_over_the_conduction_edge": -0.73, "upper_grain's_edges_over_the_lower's": -0.17}}, "r²SCAN_other_forms": [{"repeat_in_coincidence_cells": 1, "boundary_energy_J_m2": 2.503, "excess_volume_A3_per_A2": 0.6}, {"repeat_in_coincidence_cells": 1, "boundary_energy_J_m2": 2.554, "excess_volume_A3_per_A2": 0.59}], "r²SCAN_structure": {"about": "The relaxed bicrystal, in Cartesian Å. One boundary lies at z = 15.01, and the other at about -1.", "cell": [[2.973, 0.0, 0.0], [1.486, 14.788, 0.0], [-1.486, -0.722, 30.026]], "atoms": ["Mg 2.97 10.99 0.51", "O 2.97 2.39 0.61", "Mg 1.49 8.51 0.67", "O 2.97 14.65 0.73", "Mg 2.97 6.00 0.81", "O 1.49 12.19 1.19", "Mg 1.49 3.54 1.32", "O 2.97 9.56 1.83", "Mg 2.97 0.94 1.95", "O 1.49 7.03 2.03", "Mg 2.97 13.22 2.27", "O 2.97 4.55 2.41", "Mg 1.49 10.57 2.88", "O 1.49 1.93 3.01", "Mg 2.97 8.03 3.17", "O 1.49 14.20 3.35", "Mg 1.49 5.54 3.49", "O 2.97 11.66 3.79", "Mg 2.97 3.00 3.94", "O 1.49 9.10 4.27", "Mg 1.49 0.47 4.44", "O 2.97 6.57 4.60", "Mg 1.49 12.71 4.85", "O 1.49 4.05 5.01", "Mg 2.97 10.14 5.34", "O 0.00 1.49 5.50", "Mg 1.49 7.61 5.70", "O 2.97 13.74 5.89", "Mg 2.97 5.08 6.06", "O 1.49 11.20 6.35", "Mg 1.49 2.54 6.51", "O 2.97 8.66 6.78", "Mg 0.00 0.00 6.96", "O 1.49 6.13 7.14", "Mg 2.97 12.25 7.41", "O 2.97 3.59 7.57", "Mg 1.49 9.70 7.86", "O 1.49 1.04 8.02", "Mg 2.97 7.18 8.22", "O 1.49 13.30 8.42", "Mg 1.49 4.65 8.58", "O 2.97 10.74 8.91", "Mg 0.00 2.07 9.06", "O 1.49 8.21 9.31", "Mg 2.97 14.32 9.48", "O 2.97 5.69 9.65", "Mg 1.49 11.79 9.97", "O 1.49 3.12 10.12", "Mg 2.97 9.25 10.43", "O 0.00 0.59 10.57", "Mg 1.49 6.76 10.75", "O 2.97 12.86 10.91", "Mg 0.00 4.22 11.04", "O 1.49 10.24 11.51", "Mg 1.49 1.57 11.65", "O 2.97 7.76 11.88", "Mg 1.49 13.85 11.97", "O 1.49 5.23 12.09", "Mg 2.97 11.24 12.60", "O 0.00 2.60 12.73", "Mg 1.49 8.79 13.10", "O 1.49 0.13 13.19", "Mg 2.97 6.28 13.25", "O 1.49 12.40 13.30", "Mg 1.49 3.79 13.40", "O 2.97 9.81 14.29", "Mg 2.97 13.26 14.35", "Mg 0.00 1.06 14.39", "O 1.49 7.23 14.42", "O 0.00 4.68 14.49", "O 1.49 13.27 15.76", "Mg 1.49 9.60 15.77", "Mg 0.00 7.00 15.81", "Mg 1.49 4.47 15.86", "O 1.49 1.09 15.89", "Mg 2.97 12.35 16.81", "O 0.00 3.59 16.85", "O 1.49 6.08 16.99", "Mg 0.00 0.06 17.02", "O 2.97 8.63 17.04", "O 1.49 11.14 17.52", "Mg 1.49 2.47 17.57", "Mg 0.00 5.05 18.17", "O 2.97 13.77 18.20", "Mg 1.49 7.61 18.29", "Mg 2.97 10.12 18.59", "O 0.00 1.45 18.63", "O 1.49 4.05 19.22", "Mg 1.49 12.75 19.23", "O 0.00 6.61 19.45", "Mg 1.49 0.45 19.66", "O 1.49 9.11 19.70", "Mg 0.00 3.00 20.16", "O 2.97 11.65 20.16", "Mg 1.49 5.54 20.59", "O 1.49 14.20 20.71", "Mg 0.00 8.08 20.84", "O 1.49 1.95 21.20", "Mg 1.49 10.60 21.22", "O 0.00 4.50 21.69", "Mg 2.97 13.16 21.74", "O 1.49 7.03 21.97", "Mg 0.00 0.91 22.20", "O 0.00 9.56 22.26", "Mg 1.49 3.46 22.73", "O 1.49 12.12 22.74", "Mg 0.00 5.99 23.10", "O 1.49 -0.13 23.23", "Mg 1.49 8.52 23.35", "O 0.00 2.42 23.78", "Mg 0.00 11.07 23.78", "O 1.49 4.95 24.25", "Mg 1.49 13.61 24.28", "O 0.00 7.46 24.49", "Mg 1.49 1.32 24.71", "O 1.49 10.01 24.73", "O 2.97 12.62 25.32", "Mg 0.00 3.95 25.35", "Mg 1.49 6.45 25.65", "O 0.00 0.30 25.75", "Mg 0.00 9.01 25.78", "Mg 1.49 11.60 26.37", "O 1.49 2.93 26.42", "O 0.00 5.44 26.90", "Mg 2.97 14.01 26.93", "O 1.49 7.98 26.96", "O 0.00 10.48 27.10", "Mg 0.00 1.71 27.13", "O 1.49 12.97 28.06", "Mg 1.49 9.59 28.08", "Mg 0.00 7.07 28.13", "Mg 1.49 4.47 28.18", "O 1.49 0.79 28.18", "O 0.00 9.38 29.45", "O 1.49 6.84 29.52", "Mg 0.00 13.00 29.56", "Mg 0.00 0.81 29.59", "O 0.00 4.25 29.65"]}, "run_times": ["search for the boundary's low forms, on the learned potential NEP89 (in LAMMPS) and the learned potential PET-MAD, 2 runs: 528 to 665 s each on 16 vCPUs (Intel Xeon).", "r²SCAN relaxation of the bulk, in our DFT code (2 atoms): 5 s on 16 vCPUs (AMD EPYC).", "r²SCAN relaxation of one form of the boundary, with single points of it and of the perfect crystal, in our DFT code, 3 runs (136 to 140 atoms): 121 to 268 s each on 16 vCPUs (Intel Xeon).", "r²SCAN single points of the bicrystal and the perfect crystal, in our DFT code (138 atoms): 212 s on 16 vCPUs (Intel Xeon).", "search for the weakest cut, on the learned potential PET-MAD, 2 runs (138 to 276 atoms): 116 to 273 s each on 16 vCPUs (AMD EPYC, Intel Xeon).", "r²SCAN relaxation and single point of the cleaved cell, in our DFT code, 2 runs (138 atoms): 2,109 to 3,876 s each on 16 vCPUs (AMD EPYC).", "r²SCAN relaxation and single point of the cleaved cell, in our DFT code, 5 runs (68 to 276 atoms): 24 to 65 s each on one H100.", "search for the weakest cut, which found no neutral one: 30 s on 16 vCPUs (AMD EPYC).", "search for the weakest cut, by annealing on broken bonds and then on the learned potential PET-MAD (276 atoms): 319 s on 16 vCPUs (Intel Xeon).", "r²SCAN single point of the bicrystal, on the k-points of its wider cleaved cell, in our DFT code (138 atoms): 12 s on one H100.", "HSE06 relaxation of the bulk, in our DFT code (2 atoms): 25 s on 16 vCPUs (AMD EPYC).", "HSE06 single points of the bicrystal and the perfect crystal, in our DFT code (138 atoms): 62 s on one H100.", "HSE06 single point of the cleaved cell, in our DFT code (276 atoms): 83 s on one H100.", "HSE06 single point of the bicrystal, on the k-points of its wider cleaved cell, in our DFT code (138 atoms): 37 s on one H100.", "PBEsol relaxation of the bulk, in our DFT code (2 atoms): 5 s on 16 vCPUs (AMD EPYC).", "PBEsol single points of the bicrystal and the perfect crystal, in our DFT code (138 atoms): 12 s on one H100.", "PBEsol single point of the cleaved cell, in our DFT code (276 atoms): 16 s on one H100.", "PBEsol single point of the bicrystal, on the k-points of its wider cleaved cell, in our DFT code (138 atoms): 12 s on one H100.", "r²SCAN single points of the bicrystal and the perfect crystal, in our DFT code, 2 runs (136 to 140 atoms): 15 to 23 s each on one H100.", "search for the perfect crystal's weakest flat cut, on the learned potential PET-MAD (68 atoms): 36 s on 8 vCPUs (Intel Xeon)."]}